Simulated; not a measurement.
{"formula": "AgO", "space_group": "P2_1/c", "property": "orbital make-up of the electronic states", "method": {"name": "r²SCAN, with Löwdin's projections of the states", "program": "our DFT code", "known_error": "In our tests on 61 crystals, our DFT code and VASP agreed within 0.05 eV on a centre and 1 point on a share nine times in ten, but another choice of orbitals often changes a share by 10 to 60% of itself, and typically moves a centre by 0.1 eV, or by 0.3 for an early metal's d and 0.7 for a metal's p."}, "notes": ["Our DFT code projects the states on free atoms' orbitals, made orthogonal by Löwdin's method, and our own script averages over energy, so counts and shares are approximate.", "A shell's centre is the mean energy of the middle 80% of its filled states, over all its element's atoms, and its marks are the means around their 10% and 90% points. Its count includes its share of the bonds, so a formally empty shell has one too.", "What a shell has below the lowest energy that is counted, as in the 2s bands of N, O and F, is left out, so its count can be short.", "Energies are from the valence-band top, and states are counted down to −12 eV. A shell may have gaps between its marks, so its centre is a mean and needn't be a level. Weight in a distant band can pull a mark far out, and the centre too.", "The shares of the highest filled and the lowest empty state are means over any states that are degenerate with them. Those within 0.3 eV can differ, since a flatter band nearby can outweigh that state.", "The rest of the states lies in shells that aren't named, such as most elements' outer s, or in no orbital, as between the atoms. Most metals' empty p shells aren't projected on, so their neighbours' counts and shares take in part of that weight."], "caution": "The crystal's structure or ground state is in some doubt; see the notes after the results.", "structure": {"cell": {"a": 5.797, "b": 3.529, "c": 5.535, "beta": 107.12}, "sites": [["Ag", "2a", 0, 0, 0], ["Ag", "2d", 0.5, 0, 0.5], ["O", "4e", 0.2068, 0.1685, 0.7803]], "relaxed_in": "r²SCAN", "starting_structure": "a measured one from the Crystallography Open Database"}, "values": {"filled_shells": {"Ag 4d": {"electrons_per_atom": 9.4, "centre_eV": -3.57, "lower_mark_eV": -6.2, "upper_mark_eV": -1.6}, "O 2p": {"electrons_per_atom": 5.0, "centre_eV": -3.59, "lower_mark_eV": -6.5, "upper_mark_eV": -1.0}}, "shares_within_0.3_eV_of_the_valence_band_top_percent": {"O 2p": 47, "Ag 4d": 44, "the rest": 9}, "shares_within_0.3_eV_of_the_conduction_band_bottom_percent": {"O 2p": 51, "Ag 4d": 40, "the rest": 9}, "shares_of_the_highest_filled_state_percent": {"O 2p": 50, "Ag 4d": 44, "the rest": 7}, "shares_of_the_lowest_empty_state_percent": {"O 2p": 49, "Ag 4d": 41, "the rest": 11}}, "ground_state": {"method": "r²SCAN", "program": "our DFT code", "energy_above_hull_meV_per_atom": 0, "magnetic_order": "none"}, "notes_on_the_results": {"notes": ["The remaining notes are on the crystal's structure and ground state.", "In r²SCAN, a gap as narrow as this crystal's is often half the real one, or less."]}, "run_times": {"this_property": ["Our DFT code, r²SCAN single point with density of states (8 atoms, 288 k-points, 1,760-point k-mesh for the density of states): 17 s on 16 vCPUs (AMD EPYC)."]}}